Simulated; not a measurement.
{"material": "amorphous Hf₀.₇Ta₀.₃O₂.₁₅ on monolayer MoS₂", "family": "amorphous insulators on monolayer channels", "design": {"channel": "MoS2", "host": "Hf", "guest": "Ta", "share": 0.3, "nitrogen": 0}, "what": "one periodic stack of amorphous Hf₀.₇Ta₀.₃O₂.₁₅ and monolayer MoS₂, with two interfaces", "formula": "Hf24Mo12Ta10H8O77S24", "method": "A stack is periodic, with one perfect trigonal prismatic sheet of 12 formula units between the two faces of a film of the insulator. The film was melted and quenched alone by the learned potential PET-MAD, with every mass set to 25 u, and four hydrogens on each face, which extra anions balance (two H₂O in an oxide). Restraints kept it within 21 Å, the anions apart, and each hydrogen on an anion near its face. That potential, with D3's dispersion, laid the sheet on the film and set the stack's height. Then r²SCAN+rVV10 relaxed its atoms for up to about eight steps at Γ, and r²SCAN at one other k-point lined up the sheet and the film's middle by the potentials at their atoms. The insulator's edges are medians over 6 cells of the glass alone, which PET-MAD quenched and r²SCAN relaxed. They are from PBE0 with 1/ε∞ of exact exchange, in one snapshot of PET-MAD's zero-point and 300 K vibrations. The sheet is cut from the 2H crystal, as r²SCAN+rVV10 relaxes that. Its edges are the free sheet's in HSE06, each moved as spin–orbit coupling moves r²SCAN's. The code is our DFT code, but for the crystal, the spin–orbit shifts and the glass's ε∞, which are VASP's.", "check_against_measurements": {"summary": "This method failed its check, against 20 barriers for holes by photoemission on MoS₂ and WS₂ of one or more layers. A change of insulator was 1.31 eV off (root mean square), where 0.5 was allowed and predicting no change gives 1.28. The values were 1.0 eV off, and the worst, one each of TiO₂ and ZnO, 2.5 eV. Three changes of channel on silica were 0.95 eV off, against 0.57. Six conduction edges by internal photoemission were from 0.4 eV too low to 1.4 eV too high. These figures are from before hydrogen was tethered to the anions in the melt. The channel's gap, which the barrier for electrons subtracts, is unchecked, as are the density, the permittivity and the bonds.", "properties": {}}, "caveats": ["The barriers rest on the dipoles of the film's faces, which the potential and the assumed amount of hydrogen set, and the standard errors leave that out. The potential feels no long-range field, and nothing keeps a film unpolarised. So a stack's barriers are for the film's middle, between faces whose own can differ by 2 eV. An insulator that is grown on a sheet may meet it quite differently, and its screening of the sheet's gap isn't included.", "A stack has a gap if r²SCAN gives it over 0.3 eV at its one k-point. The others are averaged in, and the mean is unsound if they are the majority.", "By our own rule, a cell is partly crystallised if its cations' strongest Bragg peak is over half a perfect crystal's. Glassy ones have 0.15 to 0.4 of it, and some lie between.", "The hybrid's gaps of these glasses can miss those of real films by about 2 eV either way. Silica's is 9.9 eV against a measured 8.9 (Afanas'ev and Stesmans, 2000).", "The quick quench leaves defects in some films, such as molecules of water, or silicon with under four anions."], "against_photoemission": "This very pair wasn't compared. In the check's HfO₂ on multilayer MoS₂, the barrier for holes is 0.19 eV above the median of 2 series of measurements (whose values span 0.2 eV). This design may miss by another amount.", "this_stack": {"electron_barrier_ev": 1.192, "hole_barrier_ev": 2.478, "r2scan_gap_at_one_k_point_ev": 2.125}, "mean_of_all_stacks": {"electron_barrier_ev": 1.835, "hole_barrier_ev": 1.841, "percent_with_a_gap": 100.0}, "partly_crystallised": false, "strongest_bragg_peak_of_the_cations": 0.274, "closest_pair_across_without_hydrogen": {"atoms": "S–O", "angstrom": 3.0}, "hydrogens_on_no_anion": 0, "oxygens_with_two_or_more_hydrogens": 1, "quench_ps": 13.8, "structure_from_learned_potential": {"lattice_angstrom": [[11.0, 0.0, 0.0], [-5.5, 9.526, 0.0], [0.0, 0.0, 23.34]], "sites_fractional": [["Mo", 0.1531, 0.6521, 0.0535], ["S", 0.8203, 0.3191, 0.9869], ["S", 0.8208, 0.3194, 0.1201], ["Mo", 0.3203, 0.9849, 0.0539], ["S", 0.9869, 0.6515, 0.9866], ["S", 0.9871, 0.6525, 0.1201], ["Mo", 0.1537, 0.1524, 0.0535], ["S", 0.8209, 0.8181, 0.9863], ["S", 0.8226, 0.8197, 0.1192], ["Mo", 0.3199, 0.4867, 0.0539], ["S", 0.9879, 0.1525, 0.9864], ["S", 0.9855, 0.1507, 0.1192], ["Mo", 0.4867, 0.8186, 0.0536], ["S", 0.1543, 0.4865, 0.9869], ["S", 0.153, 0.486, 0.1205], ["Mo", 0.4879, 0.3201, 0.0539], ["S", 0.1535, 0.9851, 0.9872], ["S", 0.1533, 0.9854, 0.1202], ["Mo", 0.6541, 0.6522, 0.0534], ["S", 0.3211, 0.3217, 0.988], ["S", 0.3202, 0.3197, 0.1205], ["Mo", 0.8203, 0.9846, 0.0527], ["S", 0.4869, 0.6525, 0.9869], ["S", 0.4864, 0.6521, 0.1198], ["Mo", 0.6547, 0.1524, 0.0538], ["S", 0.32, 0.8187, 0.987], ["S", 0.3199, 0.8185, 0.1204], ["Mo", 0.8207, 0.4859, 0.0536], ["S", 0.4881, 0.1526, 0.9878], ["S", 0.4878, 0.1526, 0.1203], ["Mo", 0.9872, 0.8179, 0.0531], ["S", 0.6542, 0.4856, 0.9869], ["S", 0.6547, 0.4867, 0.1205], ["Mo", 0.9873, 0.3191, 0.0533], ["S", 0.6532, 0.9856, 0.9867], ["S", 0.6545, 0.9855, 0.1201], ["O", 0.1452, 0.2106, 0.5697], ["Ta", 0.4507, 0.2797, 0.3997], ["Hf", 0.8788, 0.1379, 0.4428], ["Hf", 0.2775, 0.4166, 0.4485], ["Ta", 0.979, 0.6785, 0.5698], ["Ta", 0.0028, 0.4699, 0.4853], ["O", 0.3826, 0.9142, 0.5337], ["O", 0.4397, 0.5787, 0.4948], ["O", 0.9466, 0.2825, 0.6431], ["Hf", 0.1735, 0.9438, 0.356], ["O", 0.3058, 0.5724, 0.3937], ["O", 0.2041, 0.3468, 0.8108], ["O", 0.6857, 0.8123, 0.8513], ["Hf", 0.1284, 0.0567, 0.7234], ["Ta", 0.5962, 0.5203, 0.7056], ["O", 0.4572, 0.9989, 0.7704], ["O", 0.6779, 0.0559, 0.4013], ["O", 0.74, 0.3356, 0.62], ["O", 0.6598, 0.757, 0.226], ["Ta", 0.0092, 0.1344, 0.3055], ["Ta", 0.1875, 0.4075, 0.7387], ["O", 0.4738, 0.8144, 0.4589], ["Hf", 0.7283, 0.2652, 0.3669], ["O", 0.7814, 0.0378, 0.7927], ["O", 0.5652, 0.4534, 0.5505], ["O", 0.918, 0.0038, 0.7177], ["O", 0.7255, 0.6854, 0.3839], ["Ta", 0.9952, 0.7091, 0.7968], ["O", 0.0824, 0.0133, 0.3], ["O", 0.4584, 0.4606, 0.4017], ["Hf", 0.3719, 0.3204, 0.8211], ["Hf", 0.0733, 0.4339, 0.354], ["O", 0.125, 0.9516, 0.4395], ["O", 0.5695, 0.622, 0.6476], ["O", 0.0707, 0.2474, 0.2382], ["O", 0.1794, 0.779, 0.8191], ["O", 0.9987, 0.5919, 0.6344], ["Hf", 0.3505, 0.7941, 0.7825], ["Hf", 0.5083, 0.17, 0.7277], ["O", 0.9951, 0.3479, 0.7414], ["O", 0.5488, 0.79, 0.3535], ["O", 0.7341, 0.053, 0.5098], ["O", 0.1836, 0.556, 0.2906], ["Hf", 0.8741, 0.4337, 0.6919], ["O", 0.2836, 0.8523, 0.3467], ["O", 0.1165, 0.8833, 0.5615], ["O", 0.7127, 0.7651, 0.4813], ["O", 0.3997, 0.7101, 0.8447], ["O", 0.832, 0.3125, 0.4473], ["O", 0.4792, 0.0909, 0.6463], ["O", 0.9778, 0.7688, 0.3666], ["Hf", 0.648, 0.9793, 0.3087], ["O", 0.3165, 0.1762, 0.8784], ["Hf", 0.5423, 0.2867, 0.5892], ["O", 0.5745, 0.3629, 0.7811], ["O", 0.7658, 0.5365, 0.6905], ["O", 0.898, 0.7547, 0.8477], ["O", 0.9502, 0.3049, 0.5417], ["O", 0.9005, 0.2277, 0.3486], ["O", 0.3327, 0.1547, 0.3485], ["O", 0.4193, 0.4913, 0.7483], ["O", 0.6905, 0.6815, 0.7614], ["Hf", 0.6225, 0.6518, 0.5558], ["O", 0.8896, 0.4538, 0.335], ["Hf", 0.8101, 0.5875, 0.3359], ["Hf", 0.848, 0.8804, 0.7944], ["O", 0.4781, 0.8508, 0.2622], ["Hf", 0.347, 0.711, 0.5238], ["O", 0.5009, 0.3333, 0.6711], ["Ta", 0.112, 0.3466, 0.5937], ["O", 0.133, 0.6596, 0.5277], ["O", 0.6019, 0.1749, 0.5389], ["O", 0.8254, 0.7085, 0.5772], ["Ta", 0.5347, 0.666, 0.8156], ["O", 0.5102, 0.7733, 0.74], ["O", 0.3253, 0.169, 0.758], ["Hf", 0.7619, 0.1765, 0.5836], ["O", 0.4926, 0.7388, 0.5818], ["Ta", 0.3103, 0.9553, 0.6087], ["O", 0.3201, 0.7955, 0.6375], ["O", 0.7753, 0.609, 0.2583], ["O", 0.969, 0.0315, 0.4882], ["O", 0.1967, 0.4783, 0.5266], ["O", 0.4976, 0.5075, 0.8585], ["Hf", 0.8373, 0.1333, 0.7129], ["Hf", 0.4131, 0.6859, 0.6649], ["O", 0.72, 0.2397, 0.7272], ["O", 0.636, 0.3921, 0.3637], ["Hf", 0.8952, 0.8528, 0.4285], ["O", 0.9117, 0.5244, 0.7727], ["Hf", 0.3469, 0.7248, 0.3217], ["O", 0.202, 0.9743, 0.6671], ["O", 0.0578, 0.039, 0.8112], ["O", 0.1572, 0.2472, 0.695], ["O", 0.6264, 0.1439, 0.3027], ["O", 0.066, 0.3307, 0.4423], ["O", 0.5266, 0.1713, 0.4291], ["O", 0.2456, 0.6104, 0.733], ["O", 0.7167, 0.0405, 0.6464], ["O", 0.2543, 0.4863, 0.6433], ["Hf", 0.5509, 0.6787, 0.419], ["O", 0.3013, 0.2405, 0.4611], ["Hf", 0.1621, 0.0682, 0.5134], ["O", 0.8944, 0.0009, 0.3836], ["O", 0.3414, 0.1294, 0.5647], ["O", 0.8781, 0.5351, 0.5135], ["O", 0.1532, 0.2915, 0.3486], ["O", 0.8241, 0.0185, 0.2709], ["O", 0.9937, 0.8283, 0.7414], ["Hf", 0.5531, 0.0256, 0.4756], ["O", 0.0722, 0.5639, 0.418], ["H", 0.1536, 0.3387, 0.2379], ["H", 0.738, 0.8504, 0.2346], ["H", 0.7229, 0.6535, 0.2438], ["H", 0.5762, 0.765, 0.2316], ["H", 0.6633, 0.4057, 0.8012], ["H", 0.3425, 0.1333, 0.9081], ["H", 0.7089, 0.0278, 0.8184], ["H", 0.1172, 0.0487, 0.8436]]}, "structure_after_r2scan": {"lattice_angstrom": [[11.0, 0.0, 0.0], [-5.5, 9.526, 0.0], [0.0, 0.0, 23.34]], "sites_fractional": [["Mo", 0.1466, 0.6858, 0.0494], ["S", 0.8128, 0.3524, 0.9823], ["S", 0.8141, 0.3524, 0.1163], ["Mo", 0.3127, 0.0185, 0.0498], ["S", 0.98, 0.6849, 0.9824], ["S", 0.9796, 0.6855, 0.1164], ["Mo", 0.1462, 0.1859, 0.0492], ["S", 0.8134, 0.8514, 0.9822], ["S", 0.8147, 0.8542, 0.1155], ["Mo", 0.3132, 0.5198, 0.0495], ["S", 0.9803, 0.1858, 0.9814], ["S", 0.9782, 0.1852, 0.115], ["Mo", 0.4797, 0.8529, 0.0494], ["S", 0.1473, 0.52, 0.9821], ["S", 0.1457, 0.5185, 0.1163], ["Mo", 0.48, 0.3533, 0.0498], ["S", 0.1455, 0.018, 0.9829], ["S", 0.1458, 0.0192, 0.1164], ["Mo", 0.6468, 0.686, 0.0496], ["S", 0.3135, 0.3542, 0.983], ["S", 0.3124, 0.3524, 0.1166], ["Mo", 0.8132, 0.0189, 0.0483], ["S", 0.4803, 0.6866, 0.9827], ["S", 0.4793, 0.6863, 0.1164], ["Mo", 0.6475, 0.1856, 0.0496], ["S", 0.3129, 0.8526, 0.9824], ["S", 0.3129, 0.8522, 0.1166], ["Mo", 0.8129, 0.5188, 0.0495], ["S", 0.481, 0.186, 0.9838], ["S", 0.4803, 0.1858, 0.1166], ["Mo", 0.9798, 0.8519, 0.0492], ["S", 0.6465, 0.5192, 0.9826], ["S", 0.6468, 0.5194, 0.1166], ["Mo", 0.9799, 0.3525, 0.0486], ["S", 0.6459, 0.019, 0.982], ["S", 0.6477, 0.019, 0.1163], ["O", 0.1693, 0.2168, 0.5566], ["Ta", 0.4538, 0.2556, 0.3993], ["Hf", 0.8835, 0.113, 0.4443], ["Hf", 0.2819, 0.3923, 0.4574], ["Ta", 0.9816, 0.6678, 0.5703], ["Ta", 0.0077, 0.4529, 0.489], ["O", 0.3878, 0.8976, 0.5423], ["O", 0.446, 0.5664, 0.4986], ["O", 0.9398, 0.198, 0.6381], ["Hf", 0.1767, 0.9183, 0.3568], ["O", 0.3081, 0.5417, 0.3983], ["O", 0.1853, 0.3308, 0.8012], ["O", 0.6828, 0.8186, 0.855], ["Hf", 0.1252, 0.0586, 0.7228], ["Ta", 0.5988, 0.5285, 0.7081], ["O", 0.4639, 0.0118, 0.771], ["O", 0.6815, 0.035, 0.4057], ["O", 0.7502, 0.3272, 0.6232], ["O", 0.6646, 0.7279, 0.2257], ["Ta", 0.0101, 0.1066, 0.3058], ["Ta", 0.1882, 0.4106, 0.7307], ["O", 0.4701, 0.7999, 0.4581], ["Hf", 0.7338, 0.2432, 0.3703], ["O", 0.7834, 0.0443, 0.7973], ["O", 0.5729, 0.4493, 0.5544], ["O", 0.9184, 0.0111, 0.7226], ["O", 0.7279, 0.6555, 0.3883], ["Ta", 0.9982, 0.7182, 0.7982], ["O", 0.0793, 0.9823, 0.3021], ["O", 0.463, 0.4368, 0.4079], ["Hf", 0.3621, 0.327, 0.8191], ["Hf", 0.0809, 0.4077, 0.3581], ["O", 0.1308, 0.9305, 0.4403], ["O", 0.5822, 0.6338, 0.6489], ["O", 0.0734, 0.2124, 0.2371], ["O", 0.1864, 0.8047, 0.8154], ["O", 0.0002, 0.5872, 0.6368], ["Hf", 0.3479, 0.8072, 0.775], ["Hf", 0.5098, 0.1816, 0.7303], ["O", 0.9927, 0.3467, 0.7252], ["O", 0.5514, 0.7645, 0.3555], ["O", 0.7413, 0.0385, 0.5146], ["O", 0.1877, 0.5264, 0.2936], ["Hf", 0.8704, 0.4423, 0.6966], ["O", 0.2836, 0.823, 0.3481], ["O", 0.1245, 0.8718, 0.564], ["O", 0.7125, 0.7527, 0.4818], ["O", 0.3977, 0.735, 0.8414], ["O", 0.8393, 0.2909, 0.4517], ["O", 0.4782, 0.1, 0.6505], ["O", 0.9809, 0.7433, 0.37], ["Hf", 0.6472, 0.954, 0.3104], ["O", 0.32, 0.1844, 0.8752], ["Hf", 0.5508, 0.279, 0.5908], ["O", 0.5709, 0.3768, 0.783], ["O", 0.7753, 0.5542, 0.6981], ["O", 0.8931, 0.7548, 0.849], ["O", 0.9588, 0.309, 0.5521], ["O", 0.9048, 0.2027, 0.3529], ["O", 0.337, 0.1269, 0.3485], ["O", 0.4129, 0.4941, 0.7433], ["O", 0.6848, 0.69, 0.7643], ["Hf", 0.6245, 0.646, 0.5575], ["O", 0.8965, 0.4315, 0.3403], ["Hf", 0.8153, 0.5631, 0.3385], ["Hf", 0.8479, 0.8852, 0.7982], ["O", 0.4788, 0.8261, 0.2641], ["Hf", 0.3428, 0.6924, 0.5211], ["O", 0.5168, 0.3467, 0.6711], ["Ta", 0.1154, 0.3193, 0.5991], ["O", 0.1354, 0.6493, 0.5302], ["O", 0.6069, 0.1632, 0.5416], ["O", 0.8298, 0.7011, 0.5762], ["Ta", 0.5299, 0.6828, 0.8171], ["O", 0.5114, 0.7781, 0.7409], ["O", 0.3235, 0.1782, 0.7552], ["Hf", 0.7639, 0.159, 0.5864], ["O", 0.4827, 0.7281, 0.5826], ["Ta", 0.3145, 0.9525, 0.613], ["O", 0.338, 0.8164, 0.658], ["O", 0.7859, 0.5885, 0.261], ["O", 0.9715, 0.0061, 0.4905], ["O", 0.1989, 0.4673, 0.5263], ["O", 0.475, 0.5147, 0.8565], ["Hf", 0.821, 0.1266, 0.7147], ["Hf", 0.4168, 0.6864, 0.6659], ["O", 0.7207, 0.2502, 0.7319], ["O", 0.6385, 0.368, 0.3634], ["Hf", 0.8978, 0.8274, 0.4304], ["O", 0.9325, 0.5328, 0.7763], ["Hf", 0.3502, 0.698, 0.3231], ["O", 0.1971, 0.975, 0.6671], ["O", 0.0638, 0.0346, 0.8125], ["O", 0.1673, 0.2518, 0.6814], ["O", 0.6324, 0.1226, 0.3063], ["O", 0.0706, 0.3023, 0.4469], ["O", 0.5291, 0.1502, 0.4321], ["O", 0.2434, 0.6064, 0.7338], ["O", 0.6856, 0.029, 0.6535], ["O", 0.248, 0.4892, 0.6416], ["Hf", 0.553, 0.653, 0.4204], ["O", 0.3061, 0.2147, 0.4601], ["Hf", 0.1679, 0.0491, 0.5124], ["O", 0.8944, 0.9731, 0.3855], ["O", 0.3492, 0.1205, 0.5652], ["O", 0.883, 0.5236, 0.514], ["O", 0.1524, 0.2615, 0.3483], ["O", 0.8221, 0.9944, 0.2727], ["O", 0.9877, 0.8289, 0.741], ["Hf", 0.5585, 0.0085, 0.4795], ["O", 0.0827, 0.5422, 0.4213], ["H", 0.1542, 0.3058, 0.2356], ["H", 0.742, 0.822, 0.2332], ["H", 0.7313, 0.6271, 0.2432], ["H", 0.584, 0.74, 0.219], ["H", 0.6548, 0.4196, 0.8063], ["H", 0.3532, 0.1531, 0.9071], ["H", 0.7173, 0.0397, 0.8254], ["H", 0.1268, 0.0447, 0.8437]]}, "definitions": "The barrier for holes is the channel's valence edge less the insulator's, and that for electrons is the insulator's conduction edge less the channel's. By our own rule, the glass's valence edge passes over one filled level for every 20 anions, which in oxides usually puts it 0.2 to 0.7 eV under the highest, and with nitrogen can put it further. Its conduction edge passes over up to as many empty levels that are spread over fewer than ten atoms.", "run_times": ["r²SCAN and HSE06 on the channel in our DFT code, 2 runs (3 to 12 atoms): 8 to 30 s each on 16 vCPUs (AMD EPYC, Intel Xeon).", "melt, quench and vibrations of the glass with PET-MAD, 6 runs (104 atoms): 1,465 to 3,469 s each on 4 vCPUs (AMD EPYC, Intel Xeon).", "r²SCAN relaxation of the glass in our DFT code, 6 runs (104 atoms): 164 to 480 s each on 16 vCPUs (AMD EPYC).", "levels of the glass in our DFT code, once with HSE06 and twice with dielectric-dependent PBE0, 6 runs (104 atoms): 425 to 805 s each on 16 vCPUs (AMD EPYC, Intel Xeon).", "melt and quench of the film with PET-MAD, 16 runs (119 atoms): 692 to 2,290 s each on 4 vCPUs (AMD EPYC, Intel Xeon).", "relaxation of the sheet on the film with PET-MAD and D3, 16 runs (155 atoms): 461 to 688 s each on 4 vCPUs (AMD EPYC).", "r²SCAN+rVV10 relaxation of the stack in our DFT code, 16 runs (155 atoms): 71 to 231 s each on 16 vCPUs (AMD EPYC, Intel Xeon)."]}